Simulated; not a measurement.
{"formula": "Ba2Ag2HfSe5", "space_group": "C2/m", "property": "electronic permittivity and Born charges", "method": {"name": "HSE06 perturbation theory, with the ions held, on the structure from r²SCAN+rVV10", "program": "dft", "known_error": "In our tests of HSE06 on 19 crystals without moments, the electronic permittivity was typically 2% from the measured one, and at worst 35% too low."}, "notes": ["Those differ slightly, which adds to the error of any difference between the runs, and can by itself fail a check.", "The structure's stability wasn't tested in HSE06.", "The values leave out spin–orbit coupling.", "The remaining notes are on the crystal's structure and ground state.", "r²SCAN+rVV10 puts Cu's and Ag's filled d levels too high, so such a compound's gap is typically 0.6 to 1.1 eV too narrow, and can close."], "caution": "Some of these results are doubtful; see the notes after them.", "structure": {"cell": {"a": 13.475, "b": 4.13, "c": 10.857, "beta": 119.36}, "sites": [["Ag", "4i", 0.3406, 0, 0.5734], ["Ba", "4i", 0.1528, 0, 0.7421], ["Hf", "2a", 0, 0, 0], ["Se", "2d", 0, 0.5, 0.5], ["Se", "4i", 0.1587, 0, 0.272], ["Se", "4i", 0.3917, 0, 0.0482]], "relaxed_in": "r²SCAN+rVV10", "starting_structure": "a calculated one, made by putting other elements into a structure from the Materials Project or the Crystallography Open Database and relaxing it with the learned potential PET-OMat"}, "values": {"electronic_permittivity": null, "refractive_index": null, "principal_refractive_indices": null, "birefringence": null, "reflectance_below_the_gap": null, "electronic_polarisability_Å3_per_formula_unit": null, "electronic_permittivity_tensor": null, "born_charges_e": null}, "ground_state": {"method": "r²SCAN+rVV10", "program": "dft", "energy_above_hull_meV_per_atom": 30, "magnetic_order": "none"}, "notes_on_the_results": {"notes": ["The numbers that follow are only as calculated, and are too unsure to count as results. The response to a field didn't converge with the k-points of our usual mesh, and no finer one was run.", "Electronic permittivity ε∞, with the ions held: 7.39 along b, and from 6.40 to 7.93 in the plane of a and c, with a mean of 7.24. Well below the gap and above the vibrations, the mean gives a refractive index of 2.691, and the birefringence is 0.286.", "Born charges in e, as means over directions: Ag +1.27 (principal values +1.13, +1.13 and +1.54), Ba +2.71, Hf +5.78 (principal values +2.96, +7.10 and +7.27), Se1 −2.38 (principal values −2.77, −2.32 and −2.04), Se2 −2.81 (principal values −4.61, −2.01 and −1.81), Se3 −2.87 (principal values −4.28, −2.70 and −1.62).", "Where the gap without exact exchange is narrow or closed, as it is here, HSE06's electronic permittivity can be far off."]}, "run_times": {"this_property": ["HSE06 single point (10 atoms, 36 k-points): 18 s on 16 vCPUs (AMD EPYC).", "HSE06 DFPT permittivity and Born charges with their ground state (10 atoms, 36 k-points): 13 min on 32 vCPUs (AMD EPYC).", "r²SCAN DFPT permittivity and Born charges with their ground state (10 atoms, 36 k-points): 1.9 min on 16 vCPUs (AMD EPYC).", "r²SCAN DFPT permittivity and Born charges with their ground state (10 atoms, 108 k-points, 450-point k-mesh for the density and further k-points of its own for the field's response): 4.1 min on 16 vCPUs (AMD EPYC).", "Together these used 8.6 vCPU-hours."]}}